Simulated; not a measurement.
{"formula": "CsRuRhP2", "space_group": "I-4m2", "property": "relaxed structure and formation energy", "method": {"name": "r²SCAN", "program": "dft", "known_error": "On compounds other than oxides and halides in our tests, it missed measured formation enthalpies by 0.06 eV per atom and volumes by 1.6% on average. Its competing phases and elements may have used any of our builds. Put on one zero, their energies agreed within 0.13 meV per atom in nine of ten, but about one magnetic run in fifty ended in another state."}, "notes": ["A learned potential took the relaxation's first steps, and DFT finished it. No distortion of lower symmetry was looked for, except any that an order of spins or orbitals brings, so the crystal may be unstable against one.", "The hull is built from a list of measured and predicted phases of these elements, in the same method. Most of those were relaxed by a learned potential and then loosely by DFT, which in a few left the potential's cell as it was.", "In our tests the cohesive energies of 22 transition metals missed by 0.4 eV per atom on average, and a compound carries its elements' errors in proportion.", "The states at the Fermi level are averaged over about 0.1 eV.", "The formation energy is relative to bcc Cs, hcp Ru, fcc Rh and black P (measured enthalpies usually start from red P or else from white P, which lies higher).", "Our list of phases has no other structure of this formula, so none was compared."], "structure": {"cell": {"a": 3.967, "c": 14.384}, "sites": [["Cs", "2a", 0, 0, 0], ["Ru", "2c", 0, 0.5, 0.25], ["Rh", "2d", 0, 0.5, 0.75], ["P", "4e", 0, 0, 0.3329]], "relaxed_in": "r²SCAN", "before_relaxation": {"source": "a calculated one from the Open Quantum Materials Database", "space_group": "I-4m2", "cell": {"a": 3.996, "c": 14.334}, "sites": [["Cs", "2a", 0, 0, 0], ["Ru", "2c", 0, 0.5, 0.25], ["Rh", "2d", 0, 0.5, 0.75], ["P", "4e", 0, 0, 0.3345]]}}, "values": {"formation_energy_eV_per_atom": -0.857, "energy_above_hull_meV_per_atom": 0, "cohesive_energy_eV_per_atom": 4.69, "band_gap_eV": 0.0, "states_at_fermi_level_per_eV_per_atom": 0.28, "unenhanced_sommerfeld_coefficient_mJ_per_K2_per_mol_of_atoms": 0.65, "density_g_per_cm3": 5.85, "volume_Å3_per_atom": 22.64, "magnetic_order": "none", "dimensions_of_bonding": 3, "is_polar": false, "nearest_neighbours_Å": {"Rh–P": 2.31, "Ru–P": 2.31, "Cs–P": 3.69}, "neighbours": {"Cs": "8 P at 3.69 Å [CsP₈ cube]", "Ru": "4 P at 2.31 Å and 4 Rh at 2.81 Å [RuP₄ tetrahedron, angles 105 to 118°]", "Rh": "4 P at 2.31 Å and 4 Ru at 2.81 Å [RhP₄ tetrahedron, angles 105 to 118°]", "P": "2 Ru at 2.31 Å, 2 Rh at 2.31 Å and 4 Cs at 3.69 Å"}, "shortest_distances_of_other_pairs_Å": {"Cs–Cs": 3.97, "Ru–Ru": 3.97, "Rh–Rh": 3.97}, "lowest_mixture_of_other_formulas": [{"formula": "CsRh2P2", "space_group": "I4/mmm", "share_of_atoms": 0.5, "formation_energy_eV_per_atom": -0.871, "structure_is_from": "the Materials Project"}, {"formula": "CsRu2P2", "space_group": "I4/mmm", "share_of_atoms": 0.5, "formation_energy_eV_per_atom": -0.746, "structure_is_from": "the Materials Project"}], "energy_above_that_mixture_meV_per_atom": -49}, "notes_on_the_results": {"notes": ["Through its 4 P, Ru shares edges with 4 Rh, and corners with 4 Ru (Ru–P–Ru 118°). Through its 4 P, Rh shares edges with 4 Ru, and corners with 4 Rh (Rh–P–Rh 118°). That count leaves out Cs.", "The relaxed crystal is itself among the listed phases, one from OQMD.", "No lower state came from starting with parallel spins.", "Its electrons could fill whole bands, but these overlap the next by at least 1.24 eV."]}, "run_times": {"relaxation_and_ground_state": ["The learned potential PET-MAD, first guess at the structure, which DFT may not use (5 atoms): 8 s on 4 vCPUs (Intel Xeon).", "r²SCAN single point, 5 runs (5 atoms): from 8 s (72 k-points, spin-polarised) to 19 s (400 k-points, spin-polarised, light settings) on 4 vCPUs (Intel Xeon), summing to 62 s.", "r²SCAN relaxation (5 atoms, 400 k-points, 5 steps): 12 s on 4 vCPUs (Intel Xeon).", "r²SCAN single point with band energies (5 atoms, 400 k-points, bands at 172 k-points): 19 s on 4 vCPUs (Intel Xeon).", "Together these used 6.7 vCPU-minutes."]}}